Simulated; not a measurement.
{"formula": "C12H9CdN3O4", "space_group": "P-1", "property": "spin–orbit splittings at the band edges", "method": {"name": "r²SCAN with spin–orbit coupling", "program": "dft", "known_error": "In our tests on 11 semiconductors with no atom heavier than tellurium, r²SCAN's split-off energies were typically 5% under the measured ones (in Carrier and Wei, arXiv:cond-mat/0403409), while its gaps are usually too narrow, and its spin splittings have had only one test against measurement (Sakano et al., arXiv:1205.3005)."}, "notes": ["The bands, and so the gap, were made self-consistent with spin–orbit coupling, with no atom moved.", "The crystal has an inversion, which with time reversal keeps every level twofold, so no band's spins are split.", "Coordinates of k are in the reciprocal axes of the conventional cell.", "The remaining notes are on the crystal's structure and ground state.", "The gap in r²SCAN+rVV10 is typically 20 to 30% too narrow, by our tests."], "structure": {"cell": {"a": 7.527, "b": 8.634, "c": 8.75, "alpha": 83.94, "beta": 87.59, "gamma": 89.52}, "sites": [["Cd", "2i", 0.2378, 0.1236, 0.4294], ["C", "2i", 0.0076, 0.9966, 0.7522], ["C", "2i", 0.1198, 0.3825, 0.8351], ["C", "2i", 0.1302, 0.0902, 0.8436], ["C", "2i", 0.1615, 0.5047, 0.7245], ["C", "2i", 0.2248, 0.4318, 0.5962], ["C", "2i", 0.2748, 0.4935, 0.4387], ["C", "2i", 0.3002, 0.6514, 0.3941], ["C", "2i", 0.3031, 1.0037, 0.8785], ["C", "2i", 0.3371, 0.6991, 0.2397], ["C", "2i", 0.327, 0.4329, 0.1898], ["C", "2i", 0.3509, 0.5886, 0.1352], ["C", "2i", 0.4139, 0.956, 0.7412], ["O", "2i", 0.0231, 0.1411, 0.1954], ["O", "2i", 0.0593, 0.935, 0.3669], ["O", "2i", 0.3425, 0.939, 0.6171], ["O", "2i", 0.4242, 0.0704, 0.2331], ["N", "2i", 0.1588, 0.2486, 0.7731], ["N", "2i", 0.2238, 0.2771, 0.6291], ["N", "2i", 0.2889, 0.3868, 0.3372], ["H", "2i", 0.0652, 0.3783, 0.9515], ["H", "2i", 0.0617, 0.105, 0.954], ["H", "2i", 0.1419, 0.6276, 0.7338], ["H", "2i", 0.2899, 0.7352, 0.4779], ["H", "2i", 0.2677, 0.8953, 0.9493], ["H", "2i", 0.3531, 0.8222, 0.2031], ["H", "2i", 0.3356, 0.3407, 0.1146], ["H", "2i", 0.3836, 0.0696, 0.9495], ["H", "2i", 0.3773, 0.6212, 0.0134]], "relaxed_in": "r²SCAN+rVV10", "starting_structure": "a measured one from the Crystallography Open Database"}, "values": {"r²SCAN_gap_without_the_coupling_eV": 3.41, "r²SCAN_gap_with_the_coupling_eV": 3.41, "valence_top_at": "near k = (0.27, 0.4, −0.06)", "conduction_bottom_at": "zone-boundary point k = (0.5, 0.5, 0)", "valence_spin_splitting_meV": 0, "valence_spin_splitting_coefficient_α_eV_Å": 0, "conduction_spin_splitting_meV": 0, "conduction_spin_splitting_coefficient_α_eV_Å": 0}, "ground_state": {"method": "r²SCAN+rVV10", "program": "dft", "energy_above_hull_meV_per_atom": 202, "magnetic_order": "none"}, "notes_on_the_results": {"notes": ["Without the coupling, neither edge is a threefold level that lies clear of the other bands, so no split-off energy is given."]}, "run_times": {"this_property": ["r²SCAN single point, 2 runs (58 atoms): 10 s (16 k-points) and 27 s (80 k-points) on 16 vCPUs (AMD EPYC).", "r²SCAN single point with band energies, 2 runs (58 atoms, 16 k-points): 17 s (bands at 46 k-points) and 27 s (bands at 78 k-points) on 16 vCPUs (AMD EPYC).", "r²SCAN+SOC single point with band energies (58 atoms, 16 k-points, with a search for the band edges over many further k-points): 39 s on 16 vCPUs (AMD EPYC).", "Together these used 32 vCPU-minutes."]}}